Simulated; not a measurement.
{"title": "C₂H₅* → C₂H₅(g), at a surface In atom on InP(111)A-2×2", "sort": "desorption of a radical", "process": "epitaxy on InP from the vapour, or its doping, pretreatment or contamination", "equation": "C₂H₅* → C₂H₅(g)", "surface": "InP(111)A-2×2: one In vacancy in each 2×2 unit. It is clean but for the reacting site. The site is two bonded surface atoms (In and P), of which the first bears C₂H₅ and the second nothing. The step takes place at the first of those two atoms. In the equation, * marks a group on the surface.", "series": [{"series": "desorption of a radical, as the face changes (reaction: C₂H₅* → C₂H₅(g); crystal: InP; cover of the other sites: none; other atom's group: nothing; at a surface In atom)", "what_changes": "the face", "here": "(111)A-2×2"}, {"series": "desorption of a radical, as the reaction changes (crystal: InP; face: (111)A-2×2; cover of the other sites: none; other atom's group: nothing; at a surface In atom)", "what_changes": "the reaction", "here": "C₂H₅* → C₂H₅(g)"}, {"series": "desorption of a radical, as the crystal changes (reaction: C₂H₅* → C₂H₅(g); face: (111)A-2×2; cover of the other sites: none; other atom's group: nothing)", "what_changes": "the crystal", "here": "InP, at a surface In atom"}], "method": {"slab": "The slab has 8 atomic layers, and was built at the bulk's r²SCAN+rVV10 lattice constants. Its lowest two layers are held, as is the underside's ending of H on three dangling bonds in four. The top's reconstruction and cover were chosen, and weren't tested against others. For this record DFT relaxed all but the 33 held atoms of the slab's 109 (In₄₅P₄₈C₂H₁₄), in a periodic cell of 14.42 by 14.42 Å at 60° (1.80 nm²) that is 30 Å high.", "dft": "Plane-wave PAW DFT in our DFT code, with a cutoff of 510 eV (around which the plane waves fade out), a 2×2 mesh of k-points shifted from Γ by 0.5 and 0.5 of a step, Gaussian smearing of 0.02 eV and a dipole correction. Each gas is one molecule in a box, at the same cutoff. Structures were converged on r²SCAN+rVV10's own forces, to 0.03 eV/Å unless a doubt says otherwise, by our optimiser, in which a learned potential only chooses the next point. Each energy is then a single point with a search for lower electronic states, magnetic ones included. The values in HSE06-D3(BJ), rev-vdW-DF2, RPBE and ωB97M-V are such single points on r²SCAN+rVV10's structures, and not those methods' own minima or saddles. RPBE has no dispersion term, so can put a state that dispersion binds, as it does a large adsorbed molecule, far too high.", "search": "Where a state's sites or forms were searched, that was done with the potential PET-MAD (PET-MAD-S 1.6, learned from r²SCAN without spin), with D3(BJ) added. DFT relaxed the lowest few, and its lowest is given, passing over any that were seen to have split or swapped atoms. A lower form may exist.", "warnings": "The optimiser's points go through the program's interface for dynamics, which can warn of a trajectory's energy whenever the search jumps to an unrelated structure. A real change of electronic state at a given structure shows against its single point, and is then listed as a doubt."}, "known_errors": ["Too few measurements were found to check this sort of step. Against the measured barrier to methyl's desorption from GaAs(001), whose face and coverage needn't be ours, r²SCAN+rVV10 was 0.37 eV too low (19% of its size). On the same structures the error was 0.26 eV (13%) in HSE06-D3(BJ), 0.36 eV (18%) in rev-vdW-DF2, 0.74 eV (38%) in RPBE.", "On our structures, mostly of non-metals, VASP's single points repeated 133 of r²SCAN+rVV10's barriers to 0.008 eV on average (1% of their mean size), and 159 reaction energies to 0.012 eV (1%). A finer k-mesh moved such values by under 0.01 eV on average (under 1%), and by 0.17 eV at most.", "Energies are electronic ones, extrapolated to no smearing, with no zero-point, thermal or entropy terms and no spin–orbit coupling. They hold for this slab and coverage, and the slab's size wasn't varied for this case."], "values": [{"quantity": "desorption energy", "definition": "The energy that it takes to break the In–C bond and carry the radical to the gas, with the surface relaxed before and after. No path between the two was calculated.", "eV": {"r²SCAN+rVV10": 0.84, "HSE06-D3(BJ)": 0.79, "rev-vdW-DF2": 0.99, "RPBE": 0.6}, "agreement": "The slab's 3 methods with dispersion agree on the sign, and span 0.20 eV, or 24% of r²SCAN+rVV10's value. RPBE, without dispersion, has the same sign as r²SCAN+rVV10."}], "notes": ["rev-vdW-DF2's values are less sure, since the program warned of the state “the surface before” (changed spin)."], "states": {"about": "All of these are r²SCAN+rVV10's, unless a key names another method. An atom's number is its place in the cell, and a bonded neighbour is any atom within about 1.3 times the sum of the covalent radii, which at a saddle can be a mere contact. Atoms' moments are Hirshfeld's. A slab's gap and edges are those of the whole thin slab at its k-points, surface states and underside included, so they aren't the material's own. Those points omit Γ, so they can overstate even the slab's gap, and serve only to compare states. Where a molecule has no bound empty level, its LUMO is a state of its box. The dipole is the whole cell's, and is positive where its positive end is on top.", "each": [{"state": "the surface before", "formula": "In₄₅P₄₈C₂H₁₄", "forms_relaxed_by_dft": 2, "bonded_neighbours_Å": {"In4": "C103 2.19, P17 2.58, P13 2.60, P14 2.63", "C103": "H109 1.09, H108 1.09, C104 1.52, In4 2.19"}, "bader_charges_e": {"In4": 1.01, "C103": -0.3}, "moments_muB": {"cell": 1.0, "P13": 0.28, "P17": 0.23}, "gap_eV": {"r²SCAN+rVV10": 0.08, "HSE06-D3(BJ)": 0.3}, "band_edges_from_the_vacuum_eV": {"HSE06-D3(BJ)": {"highest_filled": -4.78, "lowest_empty": -4.47}}, "dipole_e_Å": 0.0, "positions_Å": "In4 9.65 4.18 18.52; P13 10.70 1.95 17.68; P14 7.19 4.17 17.60; P17 10.70 6.38 17.69; C103 9.40 3.98 20.69; C104 8.49 2.81 21.05; H108 10.40 3.85 21.12; H109 9.01 4.93 21.07"}, {"state": "the surface after", "formula": "In₄₅P₄₈H₉", "forms_relaxed_by_dft": 2, "bonded_neighbours_Å": {"In4": "P13 2.50, P17 2.50, P14 2.59"}, "bader_charges_e": {"In4": 0.82}, "gap_eV": {"r²SCAN+rVV10": 1.49, "HSE06-D3(BJ)": 1.88}, "band_edges_from_the_vacuum_eV": {"r²SCAN+rVV10": {"highest_filled": -4.51, "lowest_empty": -3.02}, "HSE06-D3(BJ)": {"highest_filled": -4.69, "lowest_empty": -2.81}}, "dipole_e_Å": 0.15, "positions_Å": "In4 9.79 4.16 17.79; P13 10.66 1.82 17.72; P14 7.20 4.16 17.61; P17 10.66 6.50 17.72"}, {"state": "C₂H₅ in the gas", "formula": "C₂H₅", "bonded_neighbours_Å": {"C1": "H6 1.08, H7 1.08, C2 1.48"}, "bader_charges_e": {"C1": -0.07}, "moments_muB": {"molecule": 1.0, "C1": 0.74}, "homo_lumo_gap_eV": {"r²SCAN+rVV10": 3.42, "HSE06-D3(BJ)": 4.01}}]}, "run_times": ["relaxations with the learned potential PET-MAD and D3(BJ), 2 runs (102 to 109 atoms): 43 to 74 s each on 8 vCPUs (AMD EPYC).", "r²SCAN+rVV10 relaxation in our DFT code, with the learned potential PET-MAD choosing the steps, 2 runs (109 atoms): 396 to 811 s each on 32 vCPUs (AMD EPYC).", "r²SCAN+rVV10 single point in our DFT code, with a search for lower electronic states, 2 runs (109 atoms): 411 to 452 s each on 32 vCPUs (AMD EPYC, AMD EPYC 9755).", "rev-vdW-DF2 single point in our DFT code, with a search for lower electronic states (109 atoms): 226 s on 32 vCPUs (AMD EPYC).", "RPBE single point in our DFT code, with a search for lower electronic states (109 atoms): 282 s on 32 vCPUs (AMD EPYC).", "HSE06-D3(BJ) single point in our DFT code, with a search for lower electronic states (109 atoms): 33 s on one H100.", "r²SCAN+rVV10 relaxation in our DFT code, with the learned potential PET-MAD choosing the steps, 2 runs (102 atoms): 49 to 235 s each on 16 vCPUs (AMD EPYC).", "r²SCAN+rVV10 single point in our DFT code, with a search for lower electronic states, 2 runs (102 atoms): 159 to 183 s each on 16 vCPUs (AMD EPYC).", "rev-vdW-DF2 single point in our DFT code, with a search for lower electronic states (102 atoms): 98 s on 16 vCPUs (AMD EPYC).", "RPBE single point in our DFT code, with a search for lower electronic states (102 atoms): 91 s on 16 vCPUs (AMD EPYC).", "HSE06-D3(BJ) single point in our DFT code, with a search for lower electronic states (102 atoms): 28 s on one H200.", "ωB97M-V single point in our DFT code, with a search for lower electronic states (102 atoms): 105 s on one H200.", "r²SCAN+rVV10 relaxation of a molecule in our DFT code, with the learned potential PET-MAD choosing the steps (7 atoms): 41 s on 8 vCPUs (AMD EPYC).", "r²SCAN+rVV10 single point of a molecule in our DFT code, with a search for lower electronic states (7 atoms): 25 s on 8 vCPUs (AMD EPYC).", "rev-vdW-DF2 single point of a molecule in our DFT code, with a search for lower electronic states (7 atoms): 16 s on 8 vCPUs (AMD EPYC).", "RPBE single point of a molecule in our DFT code, with a search for lower electronic states (7 atoms): 10 s on 8 vCPUs (AMD EPYC).", "HSE06-D3(BJ) single point of a molecule in our DFT code, with a search for lower electronic states (7 atoms): 13 s on 8 vCPUs (AMD EPYC).", "ωB97M-V single point of a molecule in our DFT code, with a search for lower electronic states (7 atoms): 29 s on 8 vCPUs (AMD EPYC)."]}